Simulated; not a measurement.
{"formula": "BaNbO3", "space_group": "P6_3/mmc", "property": "effective masses", "method": {"name": "r²SCAN without spin–orbit coupling or phonons, as the bare bands' conductivity masses, averaged over each edge's carriers at 300 K", "program": "The DFT code and BoltzTraP2 26.3.1"}, "notes": ["A carrier's mass is the harmonic mean over directions.", "The distance to the next band is the least at one k-point, among the states within 0.1 eV of the edge."], "caution": "Some of these results are doubtful; see the notes after them.", "structure": {"cell": {"a": 5.976, "c": 9.415}, "sites": [["Ba", "2a", 0, 0, 0], ["Ba", "2c", "1/3", "2/3", 0.25], ["Nb", "4f", "1/3", "2/3", 0.6188], ["O", "6g", 0.5, 0, 0], ["O", "6h", 0.8264, 0.6528, 0.25]], "relaxed_in": "r²SCAN", "starting_structure": "a calculated one from the Open Quantum Materials Database"}, "values": {"electron_mass_mₑ": 1.1, "electron_masses_by_direction_mₑ": {"in the ab plane": 0.87, "along c": 2.4}, "electron_density_of_states_mass_mₑ": 1.8, "effective_density_of_conduction_states_at_300_K_per_cm3": 6.1e+19, "conduction_bottom_at": "Γ", "distance_to_the_next_conduction_band_eV": 0.0, "hole_mass_mₑ": 0.74, "hole_masses_by_direction_mₑ": {"in the ab plane": 3.7, "along c": 0.29}, "hole_density_of_states_mass_mₑ": 1.3, "effective_density_of_valence_states_at_300_K_per_cm3": 3.8e+19, "valence_top_at": "Γ", "distance_to_the_next_valence_band_eV": 1.27}, "ground_state": {"method": "r²SCAN", "program": "dft", "energy_above_hull_meV_per_atom": 79, "magnetic_order": "none"}, "notes_on_the_results": {"notes": ["Two bands meet at the conduction bottom.", "The gap of these bands, 0.10 eV, is well under HSE06's with spin–orbit coupling, 0.83, so a light band's mass is probably too light.", "The remaining notes are on the crystal's structure and ground state.", "The crystal lies 79 meV per atom above another structure of this formula, one from the Materials Project in space group Pm-3m.", "In r²SCAN, a gap as narrow as this crystal's is often half the real one, or less."], "on_the_method": {"known_error": "These bands' gap is far from HSE06's, which our tests don't cover, and a light band's mass can then be off by a factor of two or more."}}, "run_times": {"this_property": ["r²SCAN single point with band energies, 2 runs (20 atoms, 108 k-points): 23 s (bands at 10 k-points) and 32 s (bands at 24 k-points) on 4 vCPUs (AMD EPYC).", "r²SCAN single point with band energies, 4 runs (20 atoms, 108 k-points): from 17 s (bands at 99 k-points) to 37 s (bands at 320 k-points) on 16 vCPUs (AMD EPYC), summing to 97 s.", "BoltzTraP2, band interpolation and Boltzmann transport (20 atoms, 6 bands, 265 irreducible k-points): 14 s on 4 vCPUs (Intel Xeon).", "Together these used 30 vCPU-minutes."]}}